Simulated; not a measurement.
{"step": "Co(tmeda)Cl2* + Al(CH3)3* → Co(tmeda)Cl* + Al(CH3)3Cl*", "abbreviations": {"tmeda": "tetramethylethylenediamine, C6H16N2"}, "face": "CoAl(110)", "about": "Part of a network of reactions for the thermal atomic layer deposition of CoAl on itself. The slab was cut from the crystal at rev-vdW-DF2's lattice (a = 2.839 Å), and is 6.2 Å thick, with its lowest 50% of atoms held and Al and Co outermost. It's the face that NiAl and RhAl have lowest in rev-vdW-DF2, and its surface energy is 5% above that of CoAl's own lowest, (210), at the middle of the film's range of chemical potentials. In rev-vdW-DF2's tests of this slab with Cl, CO and an adatom, a finer k-mesh than the energies' moved an energy of adsorption by up to 0.02 eV (0.8%), a wider cell (where the site was the same) by 0.006 eV (0.3%), and more held layers by 0.04 eV (1.9%), where the percentages are of those energies' mean size. The clean slab has no moment in rev-vdW-DF2, but r²SCAN+rVV10 has a magnetic state that is 41 meV an atom lower, which isn't used.", "method": "Plane-wave PAW DFT in our DFT code. rev-vdW-DF2 made the structures and vibrations, from starts that learned potentials proposed, and r²SCAN+rVV10, optB88-vdW and RPBE are single points on those structures. optB88-vdW is close kin to rev-vdW-DF2, so their agreement shows little, and RPBE has no dispersion, so it binds large fragments too weakly. A star marks what is adsorbed. Each fragment is alone in its cell on a clean face, where a film that grows is crowded and rough. Energies are electronic, with no zero-point energy unless they say so. The slab is Al56Co56, with its lowest 56 atoms held, in a cell of 1.60 nm² by 25 Å, with a dipole correction. Its k-mesh is 2×2 shifted for structures and 2×2 shifted for energies, which are extrapolated from a Gaussian smearing of 0.2 eV. Each energy had a search for lower electronic states. rev-vdW-DF2's also tested for a magnet, and the other methods have spin only where it found one. Wavenumbers are with the slab held still, so by the reduced mass the stretch of a bond to one of its atoms is too low, by up to about half where that atom is much the lighter. Reactants and products are each at their lowest found, and apart, from runs that aren't among those timed here. For a metal complex that any cycle doses, a whole silane, H2, O2, O3 and N2O, that is only among the forms in which it lands from the gas. Atoms count as bonded within 1.22 times the sum of their covalent radii plus 0.1 Å, and hollows of different stacking aren't told apart.", "search": "The learned potential PET-MAD began 36 scans and 80 guesses with the bonds half made, and refined the lowest. Another learned potential climbed from 32 copies of the lowest tops. DFT tried 1 of the lowest paths, and a lower one may exist. Moves between sites and conformers are taken to be faster than the step. One calculator jumped between all these structures, which is the likely cause of any warning on its trajectory's energy.", "known_errors": ["Against 15 barriers of small molecules on Ru, Rh, Ir and NiAl, derived from measurements (three are those of functionals that match molecular beams, one of them RPBE), the mean absolute error was 0.41 eV (46% of the mean size) in rev-vdW-DF2, 0.50 (55%) in r²SCAN+rVV10, 0.35 (39%) in optB88-vdW and 0.16 (18%) in RPBE. On average rev-vdW-DF2 put the 7 from the gas 0.56 eV (77%) too low, the 5 splittings on the surface 0.29 eV (31%) too low and the 3 recombinations 0.28 eV (22%) too high. In rev-vdW-DF2, 29 differences between them of over 0.2 eV (0.87 on average) were 58% off, and 86% had the right sign. So rev-vdW-DF2 missed our pass mark (0.2 eV and 25%, with differences under 50% off and 85% right in sign). RPBE met it. Trends between faces are barely tested. No measured case had a halogen, a precursor or a large ligand, or was on Mo or a silicide.", "In all 26 whole reactions that were checked against tabulated enthalpies (of metal halides, carbonyls and RuO₄), all four methods put the way from the gaseous precursor to the film too far uphill, by a mean 1.6 to 1.9 eV a molecule (47% to 57% of the mean size). Their spread doesn't show this error, and how it's shared among the steps is unknown.", "A random 162 steps were searched again on PET-MAD alone, about three times as hard and from another seed. In rev-vdW-DF2 its top was over 0.1 eV lower (about 14% of a typical barrier) in 24, and that much higher in 11. Only 10 of the lower ones were converged saddles that lead to the products, and those were at most 0.5 eV lower.", "As a test of the program alone, VASP made r²SCAN+rVV10 single points on the same structures for 1099 steps of smaller fragments without spin. Its barriers differed from our DFT code's by a mean 0.004 eV (0.6% of their mean size), and by at most 0.03."], "outcome": "On the lowest proposed path DFT couldn't converge this step's saddle, so the barrier is only an estimate, which may be too high or too low. The top is no stationary point: DFT relaxed it with its reacting coordinates held where PET-MAD's path was highest, and with springs on any other bond within the adsorbate that was about to part. Its distances from the slab were held too, as a first relaxation slid away from that point or was otherwise unsound. ", "reaction_energy_eV": {"rev-vdW-DF2": -0.27, "optB88-vdW": -0.44, "RPBE": -0.54, "signs": "agree"}, "in_rev-vdW-DF2": {"apart": {"Co(tmeda)Cl2*": "Co to 1 Al and 1 Co; Cl to 2 Al and 1 Co; Cl to 1 Co", "Al(CH3)3*": "Al to 1 Al and 2 Co; C to 1 Co (×2)", "Al(CH3)3Cl*": "H to 1 Co; Cl to 1 Co", "Co(tmeda)Cl*": "Co to 2 Al and 1 Co; Cl to 1 Co"}, "at_the_top": {"bonds_to_the_slab_Å": {"Co1–Co(s)": [2.78], "Co1–Al(s)": [2.91, 2.93], "Cl26–Al(s)": [2.38], "Cl26–Co(s)": [2.62], "Cl27–Co(s)": [2.43], "Cl27–Al(s)": [2.48], "Al28–Co(s)": [2.64], "Al28–Al(s)": [2.88, 2.9]}, "own_bonds_Å": {"Co1–N6": 2.03, "C2–N6": 1.49, "N6–C7": 1.48, "N6–C11": 1.49, "C11–C14": 1.51, "Co1–N17": 2.06, "C14–N17": 1.49, "N17–C18": 1.48, "N17–C22": 1.48, "Co1–Cl26": 2.24, "Co1–Cl27": 2.3, "Al28–C29": 1.97, "Al28–C33": 2.01, "Al28–C37": 2.05}, "bader_charge_e": -0.7, "bader_charges_e": {"Co1": 0.54, "C2": 0.28, "N6": -0.92, "C7": 0.27, "C11": 0.29, "C14": 0.29, "N17": -0.92, "C18": 0.29, "C22": 0.24, "Cl26": -0.69, "Cl27": -0.67, "Al28": 2.11, "C29": -0.69, "C33": -0.71, "C37": -0.66}, "work_function_eV": {"clean": 5.01, "with_it": 3.33}, "d_band_centre_of_the_bonded_atoms_when_clean_eV": -0.72, "largest_move_of_a_slab_atom_Å": 0.28, "wavenumbers_cm-1": "42i 12i 33 39 44 58 64 68 79 90 103 116 126 135 137 159 160 188 194 198 213 217 220 225 230 240 243 261 267 273 304 313 327 331 377 389 412 450 458 464 483 497 517 549 575 591 604 635 666 698 711 761 788 912 933 965 982 986 1020 1043 1053 1062 1095 1132 1152 1155 1164 1178 1192 1214 1218 1251 1262 1321 1332 1341 1352 1370 1379 1385 1390 1393 1398 1403 1405 1409 1411 1414 1425 1433 1434 1440 1443 1448 1467 2667 2730 2738 2847 2884 2901 2906 2912 2913 2914 2927 2939 2955 2976 2980 2983 3002 3008 3013 3024 3027 3039 3051 3065 3074"}}, "notes": ["Whatever has over nine atoms other than H is in a wider cell than the rest. Each energy is taken against its own cell's clean slab.", "Past the top further bonds part, to give Co(tmeda)Cl* + Al(CH3)Cl* + 2 CH3*, so the path doesn't end at the equation's products, and any backward rate follows only from detailed balance."], "doubts": ["Some of these results are doubtful; see the notes after them."], "notes_on_the_results": {"doubts": ["Co(tmeda)Cl2* has a moment, but r²SCAN+rVV10 would make the whole slab a magnet. So that method ran without spin, and its energy includes rev-vdW-DF2's change with spin, of -0.65 eV.", "Co(tmeda)Cl2* has a moment in RPBE that differs from rev-vdW-DF2's by over 2 μB, so that energy may include the slab's own magnetism.", "Co(tmeda)Cl* has a moment, but r²SCAN+rVV10 would make the whole slab a magnet. So that method ran without spin, and its energy includes rev-vdW-DF2's change with spin, of -0.22 eV.", "The top had the program's warning on its electronic state: unconfirmed nonmagnetic state."]}, "run_times": ["a search for a fragment's poses with the learned potential PET-MAD (139 atoms): 1,098 s on 16 vCPUs (AMD EPYC).", "a search for a step's saddles with the learned potential PET-MAD (152 atoms): 5,340 s on 16 vCPUs (AMD EPYC).", "rev-vdW-DF2 search for a saddle and its ends in our DFT code, with the learned potential PET-MAD choosing the steps (152 atoms): 10,279 s on 16 vCPUs (AMD EPYC).", "rev-vdW-DF2 relaxation of a slab in our DFT code (112 atoms): 90 s on 16 vCPUs (AMD EPYC).", "rev-vdW-DF2 single point on a slab in our DFT code, with a search for lower electronic states, 3 runs (112 to 152 atoms): 39 to 9,150 s each on 16 vCPUs (AMD EPYC, Intel Xeon).", "r²SCAN+rVV10 single point on a slab in our DFT code, with a search for lower electronic states, 2 runs (112 to 152 atoms): 229 to 287 s each on 16 vCPUs (AMD EPYC, Intel Xeon).", "optB88-vdW single point on a slab in our DFT code, with a search for lower electronic states, 2 runs (112 to 152 atoms): 59 to 65 s each on 16 vCPUs (AMD EPYC).", "RPBE single point on a slab in our DFT code, with a search for lower electronic states, 2 runs (112 to 152 atoms): 37 to 55 s each on 16 vCPUs (AMD EPYC).", "searches for saddles and their ends with a learned potential, and not DFT (152 atoms): 45 s on one shared H100.", "rev-vdW-DF2 relaxation of a held top in our DFT code, with the learned potential PET-MAD choosing the steps (152 atoms): 745 s on 16 vCPUs (Intel Xeon).", "rev-vdW-DF2 force constants of an adsorbate by finite differences in our DFT code, 7 runs (152 atoms): 674 to 1,725 s each on 16 vCPUs (AMD EPYC, Intel Xeon)."]}